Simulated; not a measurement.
{"material": "amorphous Si₀.₉Nb₀.₁O₂.₀₅ on Si", "family": "amorphous insulators on silicon, germanium and other cubic channels", "design": {"channel": "Si", "host": "Si", "guest": "Nb", "share": 0.1, "nitrogen": 0}, "what": "band alignment of amorphous Si₀.₉Nb₀.₁O₂.₀₅ and Si(001), as the mean of 10 stacks", "method": "A stack is periodic, with two abrupt interfaces on Si(001), and has no native oxide, interlayer, hydrogen or fixed charge. The insulator has just enough extra anions to take the electrons of the faces' cut bonds. The insulator was melted and quenched between the faces by the learned potential PET-MAD, with every mass set to 25 u, under restraints that keep the channel whole, its back bonds free of anions, the anions apart and the film unpolarised. Then r²SCAN relaxed it for up to about eight steps at one k-point, with the channel's inner planes held, and lined up the two sides by the potentials at their atoms. The insulator's edges are medians over 6 cells of the glass alone, which PET-MAD quenched and r²SCAN relaxed. They are from PBE0 with 1/ε∞ of exact exchange, in one snapshot of PET-MAD's zero-point and 300 K vibrations. The channel's edges are HSE06's at r²SCAN's lattice, with the valence edge raised as spin–orbit coupling raises r²SCAN's. The code is our DFT code, but for the channel's lattice and spin–orbit shift and the glass's ε∞, which are VASP's. The optical permittivity is from r²SCAN in VASP.", "check_against_measurements": {"summary": "This method failed its check, against internal photoemission from one group on 12 channels and photoemission from seven groups on silicon. Between channels, a change in the insulator's conduction edge over the channel's valence edge was 0.68 eV off (root mean square), where 0.5 was allowed and predicting no change gives 0.70. A change of insulator was 0.69 eV off for electrons, against 0.64, and 0.87 for holes, against 0.92. Without silica, both were about twice as far off as predicting no change. Against internal photoemission, the conduction edges of insulators other than silica lay 0.5 eV too low on silicon, on average, and 0.5 eV too high on germanium. Barriers for holes were 0.7 eV too high on average, and Al₂O₃'s and HfO₂'s on silicon 0.9 to 2.3 eV too high. Nine of the alloy channels weren't compared, SiGe among them. The channel's gap, which the barrier for electrons subtracts, is unchecked, as are the density, the permittivity and the bonds.", "properties": {}}, "caveats": ["The potential feels no long-range field, and it sets where the ions near the interface end up, and so the interface's dipole. Melting eight pairs again in r²SCAN moved their mean barriers by up to 0.7 eV, and the standard errors leave that out.", "A stack has a gap if r²SCAN gives it over 0.3 eV at its one k-point. The others are averaged in, and the mean is unsound if they are the majority.", "By our own rule, a cell is partly crystallised if its cations' strongest Bragg peak is over half a perfect crystal's. Glassy ones have 0.15 to 0.4 of it, and some lie between.", "The hybrid's gaps of these glasses can miss those of real films by about 2 eV either way. Silica's is 9.9 eV against a measured 8.9 (Afanas'ev and Stesmans, 2000)."], "against_photoemission": "This very pair wasn't compared. In the check's SiO₂ on Si, the insulator's conduction edge over the channel's valence edge is 0.11 eV below the median of 3 series of measurements (whose values span 0.2 eV), and the barrier for holes is 1.13 eV above the median of 5 series of measurements (whose values span 0.5 eV). This design may miss by another amount.", "percent_of_stacks_with_a_gap": 60.0, "channel_gap_ev": 1.117, "values": {"electron_barrier_ev": 2.1, "hole_barrier_ev": 5.392, "insulator_gap_ev": 8.609, "density_g_cm3": 2.377, "optical_permittivity": 2.25}, "standard_errors_of_sampling": {"electron_barrier_ev": 0.22, "hole_barrier_ev": 0.189, "insulator_gap_ev": 0.168, "density_g_cm3": 0.047, "optical_permittivity": 0.034}, "standard_deviation_between_stacks_ev": 0.504, "with_the_glass_edges_from": {"r2scan": {"electron_barrier_ev": 0.649, "hole_barrier_ev": 3.088}, "hse06": {"electron_barrier_ev": 0.972, "hole_barrier_ev": 3.947}, "dielectric_dependent_pbe0_at_rest": {"electron_barrier_ev": 1.976, "hole_barrier_ev": 5.612}}, "partly_crystallised_but_counted_with_the_rest": {"stacks": "0 of 10", "cells_of_the_glass": "0 of 6"}, "definitions": "The barrier for holes is the channel's valence edge less the insulator's, and that for electrons is the insulator's conduction edge less the channel's. By our own rule, the glass's valence edge passes over one filled level for every 20 anions, which in oxides usually puts it 0.2 to 0.7 eV under the highest, and with nitrogen can put it further. Its conduction edge passes over up to as many empty levels that are spread over fewer than ten atoms.", "run_times": ["r²SCAN and HSE06 on the channel's crystal in our DFT code (8 atoms): 26 s on 16 vCPUs (Intel Xeon).", "melt, quench and vibrations of the glass with PET-MAD, 6 runs (113 atoms): 2,603 to 3,051 s each on 4 vCPUs (AMD EPYC).", "r²SCAN relaxation of the glass in our DFT code, 6 runs (113 atoms): 96 to 999 s each on 16 vCPUs (AMD EPYC, Intel Xeon).", "levels of the glass in our DFT code, once with HSE06 and twice with dielectric-dependent PBE0, 6 runs (113 atoms): 192 to 512 s each on 16 vCPUs (AMD EPYC, Intel Xeon).", "melt and quench of the insulator on the channel with PET-MAD, 10 runs (229 atoms): 952 to 2,413 s each on 16 vCPUs (AMD EPYC).", "r²SCAN relaxation of the stack in our DFT code, 10 runs (229 atoms): 85 to 433 s each on 16 vCPUs (AMD EPYC, Intel Xeon)."]}